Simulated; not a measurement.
{"formula": "PbTe", "space_group": "Fm-3m", "property": "an insulator's quasiparticle gap, as photoemission measures it", "method": {"name": "a repeat of G₀W₀, starting from the crystal as relaxed in r²SCAN+rVV10", "program": "VASP 6.6.1", "settings": {"start": "r²SCAN"}, "as_run": ["G₀W₀ was repeated only on a coarser k-mesh and with the smaller bases, with no estimate of the repeat's own error. The corrections for finer meshes and for the largest basis are our DFT code's in both results, and are unchecked."], "by_quantity": ["band gap, least direct gap: G₀W₀ from r²SCAN"], "the_first_calculation_in_general": "One step of many-body perturbation theory corrects a starting functional's band edges for screened exchange and correlation. Excitons, phonons and spin–orbit coupling, which usually lower absorption edges, are left out. Started from r²SCAN it averaged 0.1 eV above 24 simple solids' measured gaps, and started from HSE06 0.3, scattering by 0.2. From r²SCAN, shallow filled d levels left gaps too narrow, by 1.4 eV in CuCl and 0.5 in ZnO, probably partly because our basis is incomplete. Our DFT code calculates the quasiparticle levels. Our own scripts extrapolate them in plane waves and k-points, interpolate the corrections onto the crystal's denser bands, and for heavy atoms may estimate spin–orbit coupling from its effect in r²SCAN."}, "notes": ["VASP repeated G₀W₀ from r²SCAN on the ground state's structure, with its own PAW files, on 64 k-points. VASP also repeated the runs that extrapolate the basis, up to a cutoff of 400 eV in the screening, on a coarse mesh. The corrections for finer meshes and higher cutoffs are our DFT code's."], "caution": "Some of these results are doubtful; see the notes after them.", "structure": {"cell": {"a": 6.492}, "sites": [["Pb", "4a", 0, 0, 0], ["Te", "4b", 0.5, 0.5, 0.5]], "relaxed_in": "r²SCAN+rVV10", "starting_structure": "a measured one from the Crystallography Open Database"}, "values": {"band_gap_by_G₀W₀_from_r²SCAN_in_eV": 1.25, "least_direct_gap_by_G₀W₀_from_r²SCAN_in_eV": 1.25, "excess_of_the_least_direct_gap_over_the_band_gap_by_G₀W₀_from_r²SCAN_in_eV": 0}, "notes_on_the_results": {"notes": ["Band gap by G₀W₀: 1.25 eV with VASP's runs in place of those of our DFT code, against 1.24 from our DFT code alone.", "G₀W₀ was repeated only on a coarser k-mesh and with the smaller bases, with no estimate of the repeat's own error. The corrections for finer meshes and for the largest basis are our DFT code's in both results, and are unchecked."]}, "run_times": {"this_calculation": ["VASP, G₀W₀@r²SCAN quasiparticle energies with their ground state, 4 runs (2 atoms): from 41 s (2×2×2 k-mesh, 176 bands, 100 eV screening cutoff) to 6.3 min (2×2×2 k-mesh, 1,264 bands, 400 eV screening cutoff) on 16 vCPUs (AMD EPYC), summing to 10 min."]}}